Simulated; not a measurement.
{"formula": "Ag2GaBO4", "space_group": "I-4", "property": "point defect", "of": {"defect": "Ag vacancy", "site": ["Ag", "2c", 0, 0.5, 0.25]}, "method": {"name": "DD-RSH-CAM supercell at one k-point, with the atoms held where r²SCAN left them after a search in PBEsol, and corrected for its size", "program": "VASP 6.6.1, with our DFT code for the band gap and the permittivities, and pydefect 0.10.1 for the correction", "known_error": "This sort of defect wasn't checked systematically, but donors' levels deeper than 0.1 eV were 0.4 eV from measured ones on average, and anion vacancies' 0.2 eV."}, "notes": ["VASP then ran DD-RSH-CAM on four of the defect's structures and on the perfect cell, with the atoms held. Those are the states that were stable in r²SCAN or might become so, and the hybrid hasn't tested any other charge. The valence-band top is the perfect cell's highest level, moved by r²SCAN's step from its k-point to the true top, and the gap of 3.2 eV is DD-RSH-CAM's by our DFT code. DD-RSH-CAM's share of exact exchange falls from 100% at short range to 22% at long range, which is the inverse of the crystal's electronic permittivity, and is half way between at 0.3 Å.", "In our tests on nine oxides of Zn, Cd or main-group metals, DD-RSH-CAM's gap was always wider than the measured one, by 0.7 eV on average. So this gap may be too wide, and levels may lie nearer one edge or both than is given.", "The remaining notes are on the crystal's structure and ground state.", "r²SCAN puts Cu's and Ag's filled d levels too high, so such a compound's gap is typically 0.8 to 1.5 eV too narrow, and can close."], "structure": {"cell": {"a": 4.894, "c": 7.507}, "sites": [["Ag", "2a", 0, 0, 0], ["Ag", "2c", 0, 0.5, 0.25], ["Ga", "2b", 0, 0, 0.5], ["B", "2d", 0, 0.5, 0.75], ["O", "8g", 0.1277, 0.2842, 0.6385]], "relaxed_in": "r²SCAN", "starting_structure": "a calculated one from the Alexandria database"}, "values": {"host_band_gap_eV": 3.21, "stable_charges": [0, -1], "transition_levels": [{"charges": "0/-1", "above_valence_band_eV": 1.13, "below_conduction_band_eV": 2.08}]}, "ground_state": {"method": "r²SCAN", "program": "our DFT code", "energy_above_hull_meV_per_atom": 77, "magnetic_order": "none"}, "notes_on_the_results": {"notes": ["Charges from +1 to −1 were calculated, in a supercell of 64 atoms whose images lie 9.8 Å apart. There, at one mean-value k-point, away from Γ, VASP relaxed eight defect structures with PBEsol, and then, with r²SCAN, the best at each charge that the defect held. A relaxation stops, often at its first step in the second functional, once it is predicted to gain under 4 meV more in the first or 8 meV in the second, and that gain is counted. One that runs out of steps may have up to 50 meV left. The size correction (after Kumagai and Oba) uses a static permittivity of 10.7 to 11.7 by axis. Of two sites it is on the one that is lowest at a charge of −1, by 0.34 eV in PBEsol. Its other charges were started only there, and on another site its levels may differ.", "As the Fermi level rises through the gap, the defect's charge goes from 0 to −1. (0/−1) lies 1.13 eV above the valence-band top and 2.08 eV below the conduction-band bottom. No positive state was found to be stable in the gap (though the crossing (+1/0) lies only 0.23 eV inside the valence band).", "Counting from the valence-band top, the study from r²SCAN's energies, in HSE06's gap of 2.1 eV, has (0/−1) at 1.07 eV. That puts (0/−1) 1.00 eV below HSE06's conduction-band bottom.", "At a charge of −1, its 4 nearest O (at first 2.44 Å away) move about 0.05 Å outwards. At a charge of 0, with one unpaired electron and 48% of the atoms' spin on one Ag, its 4 nearest O (at first 2.44 Å away) move by up to 0.2 Å outwards and 0.1 Å inwards."]}, "run_times": {"this_property": ["Our DFT code, r²SCAN DFPT permittivity and Born charges with their ground state (8 atoms, 245 k-points, further k-points of its own for the field's response): 79 s on 4 vCPUs (Intel Xeon Platinum 8488C).", "Our DFT code, RPA@r²SCAN dielectric matrix at one q-point with its ground state (8 atoms, 9 k-points, 807 empty bands, 150 eV screening cutoff): 12 s on 4 vCPUs (AMD EPYC).", "Our DFT code, DD-RSH-CAM single point (8 atoms, 6×6×6 k-mesh): 44 s on 16 vCPUs (Intel Xeon 6975P-C).", "Our DFT code, DD-RSH-CAM's screened stand-in single point with band energies (8 atoms, 6×6×6 k-mesh, bands at 2 k-points): 51 s on 16 vCPUs (Intel Xeon).", "Our DFT code, r²SCAN single point (8 atoms, 5×5×5 k-mesh): 5 s on 4 vCPUs (Intel Xeon 6975P-C).", "Our DFT code, HSE06 single point with band energies (8 atoms, 6×6×6 k-mesh, bands at 2 k-points): 30 s on 16 vCPUs (AMD EPYC).", "Our DFT code, r²SCAN single point with band energies (8 atoms, 6×6×6 k-mesh, bands at 4 k-points): 11 s on 4 vCPUs (Intel Xeon Platinum 8175M).", "Our DFT code, r²SCAN DFPT Γ-point phonons, permittivity and Born charges with their ground state (8 atoms, 245 k-points, further k-points of its own for the field's response): 1.9 min on 4 vCPUs (Intel Xeon 6975P-C).", "pydefect, finite-size charge corrections, 12 runs: 2 to 3 s each on 4 vCPUs, summing to 28 s.", "Its runs, timed or not, include those on the perfect crystal, and the semilocal search for the defect's structures."]}}